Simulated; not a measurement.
{"material": "amorphous Ge₀.₅Hf₀.₅O₁.₄₅N₀.₃₆ on GaN", "family": "amorphous insulators on GaN and silicon carbide", "design": {"channel": "GaN", "host": "Hf", "guest": "Ge", "share": 0.5, "nitrogen": 0.2}, "what": "one periodic stack of amorphous Ge₀.₅Hf₀.₅O₁.₄₅N₀.₃₆ and GaN(0001), with two interfaces", "formula": "Ga120Hf20Ge20H18N136O65", "method": "Quenched from the melt with the learned potential PET-MAD, and partly relaxed in r²SCAN with the channel's inner planes held. The barriers use this stack's line-up, HSE06 edges for the channel, and dielectric-dependent PBE0 edges for the vibrating glass. The channel is two mirrored halves, whose backs are capped with hydrogen and face each other across a gap.", "check_against_measurements": {"summary": "Barriers for holes were compared with 18 photoemission values from three groups, mostly of simple oxides on GaN. A change of insulator within one group's values was 0.63 eV off, against 1.03 eV for predicting no change, but among the metal oxides alone it was hardly better than predicting no change. Barriers for electrons failed the same check (1.6 eV off, no better than no change), and oxynitrides, the interface's own dipole and the other properties are unchecked.", "properties": {"barrier for holes": {"bar": "missed, with an error in a change of 0.63 eV, where 0.5 was allowed and predicting no change gives 1.03", "least_change_taken_as_resolved": "0.65 eV"}}, "failed": {"barrier for electrons": "an error in a change of 1.63 eV, against a bar of 0.50 and 1.60 for predicting no change"}}, "known_limit": "Against 12 measured cases on GaN and SiC, ten of this method's conduction edges were within about 0.8 eV, as often high as low. MgO's was about 3 eV too low, and that of an oxide of Al and Ti 1.5 eV too high. So a change in the barrier for electrons between insulators was no better than predicting none.", "caveats": ["By our own rule, a cell is partly crystallised if its cations' strongest Bragg peak is over half a perfect crystal's. Glassy ones have 0.15 to 0.4 of it, and some lie between.", "The hybrid's gaps of these glasses can miss those of real films by about 2 eV either way. Silica's is 9.9 eV against a measured 8.9 (Afanas'ev and Stesmans, 2000), and MgO's barriers on GaN are 2.3 eV for holes and 0.1 for electrons, against a measured 1.2 and 2.8 (Supardan and colleagues, 2019)."], "against_photoemission": "This very pair wasn't compared. In the check's HfO₂ on GaN, the barrier for holes is 0.31 eV above the median of 2 series of measurements (whose values span 1.3 eV). Nitrogen moves the valence edge, and this design may miss by another amount.", "quench_ps": 13.8, "partly_crystallised": false, "strongest_bragg_peak_of_the_cations": 0.298, "barriers_ev": {"electrons": 1.107, "holes": 0.786}, "r2scan_gap_at_one_k_point_ev": 2.05, "largest_force_left_ev_angstrom": 0.081, "structure_from_learned_potential": {"lattice_angstrom": [[9.567, 5.524, 0.0], [-9.567, 5.524, 0.0], [0.0, 0.0, 45.988]], "sites_fractional": [["Ga", 0.9987, 0.4959, 0.6092], ["Ga", 0.1648, 0.8317, 0.6095], ["Ga", 0.9981, 0.9992, 0.6108], ["Ga", 0.1713, 0.3391, 0.6081], ["Ga", 0.334, 0.6641, 0.6087], ["Ga", 0.3335, 0.1694, 0.6105], ["Ga", 0.5041, 0.5044, 0.6134], ["Ga", 0.6679, 0.8335, 0.6085], ["Ga", 0.4991, 0.9969, 0.6113], ["Ga", 0.664, 0.332, 0.6084], ["Ga", 0.8371, 0.6672, 0.6115], ["Ga", 0.8424, 0.166, 0.6077], ["N", 0.1664, 0.6646, 0.5963], ["N", 0.3339, 0.0008, 0.5971], ["N", 0.1649, 0.1663, 0.5966], ["N", 0.3402, 0.5029, 0.5953], ["N", 0.4998, 0.8315, 0.5957], ["N", 0.4976, 0.3356, 0.5965], ["N", 0.671, 0.6666, 0.5971], ["N", 0.8337, 0.995, 0.5943], ["N", 0.6689, 0.1634, 0.5975], ["N", 0.834, 0.501, 0.5957], ["N", 0.9998, 0.8318, 0.5961], ["N", 0.0032, 0.3358, 0.5942], ["Ga", 0.1665, 0.6661, 0.5536], ["Ga", 0.3335, 0.0003, 0.5541], ["Ga", 0.166, 0.166, 0.5539], ["Ga", 0.3351, 0.5006, 0.5534], ["Ga", 0.5002, 0.8332, 0.5534], ["Ga", 0.499, 0.3343, 0.554], ["Ga", 0.6671, 0.6658, 0.5543], ["Ga", 0.8338, 0.9989, 0.5528], ["Ga", 0.6668, 0.1658, 0.554], ["Ga", 0.8337, 0.501, 0.5536], ["Ga", 0.9993, 0.8327, 0.5538], ["Ga", 0.0007, 0.3341, 0.5527], ["N", 0.0, 0.5, 0.5397], ["N", 0.1667, 0.8333, 0.5397], ["N", 0.0, 0.0, 0.5397], ["N", 0.1667, 0.3333, 0.5397], ["N", 0.3333, 0.6667, 0.5397], ["N", 0.3333, 0.1667, 0.5397], ["N", 0.5, 0.5, 0.5397], ["N", 0.6667, 0.8333, 0.5397], ["N", 0.5, 0.0, 0.5397], ["N", 0.6667, 0.3333, 0.5397], ["N", 0.8333, 0.6667, 0.5397], ["N", 0.8333, 0.1667, 0.5397], ["Ga", 0.0, 0.5, 0.4972], ["Ga", 0.1667, 0.8333, 0.4972], ["Ga", 0.0, 0.0, 0.4972], ["Ga", 0.1667, 0.3333, 0.4972], ["Ga", 0.3333, 0.6667, 0.4972], ["Ga", 0.3333, 0.1667, 0.4972], ["Ga", 0.5, 0.5, 0.4972], ["Ga", 0.6667, 0.8333, 0.4972], ["Ga", 0.5, 0.0, 0.4972], ["Ga", 0.6667, 0.3333, 0.4972], ["Ga", 0.8333, 0.6667, 0.4972], ["Ga", 0.8333, 0.1667, 0.4972], ["N", 0.1667, 0.6667, 0.4832], ["N", 0.3333, 1.0, 0.4832], ["N", 0.1667, 0.1667, 0.4832], ["N", 0.3333, 0.5, 0.4832], ["N", 0.5, 0.8333, 0.4832], ["N", 0.5, 0.3333, 0.4832], ["N", 0.6667, 0.6667, 0.4832], ["N", 0.8333, 1.0, 0.4832], ["N", 0.6667, 0.1667, 0.4832], ["N", 0.8333, 0.5, 0.4832], ["N", 0.0, 0.8333, 0.4832], ["N", 1.0, 0.3333, 0.4832], ["Ga", 0.1667, 0.6667, 0.4407], ["Ga", 0.3333, 1.0, 0.4407], ["Ga", 0.1667, 0.1667, 0.4407], ["Ga", 0.3333, 0.5, 0.4407], ["Ga", 0.5, 0.8333, 0.4407], ["Ga", 0.5, 0.3333, 0.4407], ["Ga", 0.6667, 0.6667, 0.4407], ["Ga", 0.8333, 1.0, 0.4407], ["Ga", 0.6667, 0.1667, 0.4407], ["Ga", 0.8333, 0.5, 0.4407], ["Ga", 0.0, 0.8333, 0.4407], ["Ga", 1.0, 0.3333, 0.4407], ["N", 0.0, 0.5, 0.4268], ["N", 0.1667, 0.8333, 0.4268], ["N", 0.0, 0.0, 0.4268], ["N", 0.1667, 0.3333, 0.4268], ["N", 0.3333, 0.6667, 0.4268], ["N", 0.3333, 0.1667, 0.4268], ["N", 0.5, 0.5, 0.4268], ["N", 0.6667, 0.8333, 0.4268], ["N", 0.5, 0.0, 0.4268], ["N", 0.6667, 0.3333, 0.4268], ["N", 0.8333, 0.6667, 0.4268], ["N", 0.8333, 0.1667, 0.4268], ["Ga", 0.0, 0.5, 0.3842], ["Ga", 0.1667, 0.8333, 0.3842], ["Ga", 0.0, 0.0, 0.3842], ["Ga", 0.1667, 0.3333, 0.3842], ["Ga", 0.3333, 0.6667, 0.3842], ["Ga", 0.3333, 0.1667, 0.3842], ["Ga", 0.5, 0.5, 0.3842], ["Ga", 0.6667, 0.8333, 0.3842], ["Ga", 0.5, 0.0, 0.3842], ["Ga", 0.6667, 0.3333, 0.3842], ["Ga", 0.8333, 0.6667, 0.3842], ["Ga", 0.8333, 0.1667, 0.3842], ["N", 0.1667, 0.6667, 0.3703], ["N", 0.3333, 1.0, 0.3703], ["N", 0.1667, 0.1667, 0.3703], ["N", 0.3333, 0.5, 0.3703], ["N", 0.5, 0.8333, 0.3703], ["N", 0.5, 0.3333, 0.3703], ["N", 0.6667, 0.6667, 0.3703], ["N", 0.8333, 1.0, 0.3703], ["N", 0.6667, 0.1667, 0.3703], ["N", 0.8333, 0.5, 0.3703], ["N", 0.0, 0.8333, 0.3703], ["N", 1.0, 0.3333, 0.3703], ["H", 0.3333, 1.0, 0.3481], ["H", 0.1667, 0.1667, 0.3481], ["H", 0.3333, 0.5, 0.3481], ["H", 0.5, 0.8333, 0.3481], ["H", 0.6667, 0.6667, 0.3481], ["H", 0.6667, 0.1667, 0.3481], ["H", 0.8333, 0.5, 0.3481], ["H", 0.0, 0.8333, 0.3481], ["H", 1.0, 0.3333, 0.3481], ["Ga", 0.0012, 0.5004, 0.0007], ["Ga", 0.1659, 0.8354, 0.0024], ["Ga", 0.9907, 0.995, 0.0007], ["Ga", 0.1633, 0.3325, 0.9982], ["Ga", 0.3285, 0.6667, 0.0002], ["Ga", 0.3298, 0.1672, 0.0015], ["Ga", 0.4929, 0.4997, 0.0008], ["Ga", 0.6581, 0.8303, 0.0002], ["Ga", 0.4982, 0.0034, 0.9999], ["Ga", 0.6635, 0.3355, 0.998], ["Ga", 0.8267, 0.6623, 0.0013], ["Ga", 0.8297, 0.1697, 0.999], ["N", 0.166, 0.67, 0.015], ["N", 0.3325, 0.0024, 0.0147], ["N", 0.1591, 0.1626, 0.0135], ["N", 0.3267, 0.499, 0.0143], ["N", 0.4963, 0.8357, 0.0138], ["N", 0.4973, 0.3348, 0.0142], ["N", 0.6618, 0.6665, 0.014], ["N", 0.825, 0.999, 0.0136], ["N", 0.6643, 0.1698, 0.0136], ["N", 0.8318, 0.4983, 0.0138], ["N", 0.9945, 0.8301, 0.0143], ["N", 0.9975, 0.3297, 0.0138], ["Ga", 0.1669, 0.6668, 0.0569], ["Ga", 0.334, 0.0007, 0.0569], ["Ga", 0.1656, 0.1666, 0.0562], ["Ga", 0.332, 0.4995, 0.0564], ["Ga", 0.4995, 0.8339, 0.0563], ["Ga", 0.5005, 0.3337, 0.0564], ["Ga", 0.6659, 0.6668, 0.0566], ["Ga", 0.832, 0.0003, 0.0562], ["Ga", 0.6668, 0.1675, 0.0559], ["Ga", 0.8331, 0.499, 0.0562], ["Ga", 0.9993, 0.833, 0.0568], ["Ga", 0.9999, 0.3322, 0.0561], ["N", 0.0, 0.5, 0.0704], ["N", 0.1667, 0.8333, 0.0704], ["N", 0.0, 0.0, 0.0704], ["N", 0.1667, 0.3333, 0.0704], ["N", 0.3333, 0.6667, 0.0704], ["N", 0.3333, 0.1667, 0.0704], ["N", 0.5, 0.5, 0.0704], ["N", 0.6667, 0.8333, 0.0704], ["N", 0.5, 0.0, 0.0704], ["N", 0.6667, 0.3333, 0.0704], ["N", 0.8333, 0.6667, 0.0704], ["N", 0.8333, 0.1667, 0.0704], ["Ga", 0.0, 0.5, 0.1129], ["Ga", 0.1667, 0.8333, 0.1129], ["Ga", 0.0, 0.0, 0.1129], ["Ga", 0.1667, 0.3333, 0.1129], ["Ga", 0.3333, 0.6667, 0.1129], ["Ga", 0.3333, 0.1667, 0.1129], ["Ga", 0.5, 0.5, 0.1129], ["Ga", 0.6667, 0.8333, 0.1129], ["Ga", 0.5, 0.0, 0.1129], ["Ga", 0.6667, 0.3333, 0.1129], ["Ga", 0.8333, 0.6667, 0.1129], ["Ga", 0.8333, 0.1667, 0.1129], ["N", 0.1667, 0.6667, 0.1269], ["N", 0.3333, 1.0, 0.1269], ["N", 0.1667, 0.1667, 0.1269], ["N", 0.3333, 0.5, 0.1269], ["N", 0.5, 0.8333, 0.1269], ["N", 0.5, 0.3333, 0.1269], ["N", 0.6667, 0.6667, 0.1269], ["N", 0.8333, 1.0, 0.1269], ["N", 0.6667, 0.1667, 0.1269], ["N", 0.8333, 0.5, 0.1269], ["N", 0.0, 0.8333, 0.1269], ["N", 1.0, 0.3333, 0.1269], ["Ga", 0.1667, 0.6667, 0.1694], ["Ga", 0.3333, 1.0, 0.1694], ["Ga", 0.1667, 0.1667, 0.1694], ["Ga", 0.3333, 0.5, 0.1694], ["Ga", 0.5, 0.8333, 0.1694], ["Ga", 0.5, 0.3333, 0.1694], ["Ga", 0.6667, 0.6667, 0.1694], ["Ga", 0.8333, 1.0, 0.1694], ["Ga", 0.6667, 0.1667, 0.1694], ["Ga", 0.8333, 0.5, 0.1694], ["Ga", 0.0, 0.8333, 0.1694], ["Ga", 1.0, 0.3333, 0.1694], ["N", 0.0, 0.5, 0.1833], ["N", 0.1667, 0.8333, 0.1833], ["N", 0.0, 0.0, 0.1833], ["N", 0.1667, 0.3333, 0.1833], ["N", 0.3333, 0.6667, 0.1833], ["N", 0.3333, 0.1667, 0.1833], ["N", 0.5, 0.5, 0.1833], ["N", 0.6667, 0.8333, 0.1833], ["N", 0.5, 0.0, 0.1833], ["N", 0.6667, 0.3333, 0.1833], ["N", 0.8333, 0.6667, 0.1833], ["N", 0.8333, 0.1667, 0.1833], ["Ga", 0.0, 0.5, 0.2259], ["Ga", 0.1667, 0.8333, 0.2259], ["Ga", 0.0, 0.0, 0.2259], ["Ga", 0.1667, 0.3333, 0.2259], ["Ga", 0.3333, 0.6667, 0.2259], ["Ga", 0.3333, 0.1667, 0.2259], ["Ga", 0.5, 0.5, 0.2259], ["Ga", 0.6667, 0.8333, 0.2259], ["Ga", 0.5, 0.0, 0.2259], ["Ga", 0.6667, 0.3333, 0.2259], ["Ga", 0.8333, 0.6667, 0.2259], ["Ga", 0.8333, 0.1667, 0.2259], ["N", 0.1667, 0.6667, 0.2398], ["N", 0.3333, 1.0, 0.2398], ["N", 0.1667, 0.1667, 0.2398], ["N", 0.3333, 0.5, 0.2398], ["N", 0.5, 0.8333, 0.2398], ["N", 0.5, 0.3333, 0.2398], ["N", 0.6667, 0.6667, 0.2398], ["N", 0.8333, 1.0, 0.2398], ["N", 0.6667, 0.1667, 0.2398], ["N", 0.8333, 0.5, 0.2398], ["N", 0.0, 0.8333, 0.2398], ["N", 1.0, 0.3333, 0.2398], ["H", 0.3333, 1.0, 0.262], ["H", 0.1667, 0.1667, 0.262], ["H", 0.3333, 0.5, 0.262], ["H", 0.5, 0.8333, 0.262], ["H", 0.6667, 0.6667, 0.262], ["H", 0.6667, 0.1667, 0.262], ["H", 0.8333, 0.5, 0.262], ["H", 0.0, 0.8333, 0.262], ["H", 1.0, 0.3333, 0.262], ["O", 0.1828, 0.3198, 0.9582], ["Ge", 0.4686, 0.6474, 0.9385], ["O", 0.9722, 0.2969, 0.7008], ["O", 0.328, 0.8072, 0.7024], ["N", 0.6055, 0.8377, 0.7006], ["O", 0.8059, 0.6963, 0.758], ["O", 0.5515, 0.6424, 0.8566], ["O", 0.7744, 0.8717, 0.86], ["O", 0.7441, 0.2289, 0.9084], ["O", 0.0759, 0.3589, 0.7581], ["O", 0.3142, 0.4773, 0.706], ["N", 0.4834, 0.4998, 0.9591], ["Hf", 0.2585, 0.175, 0.8365], ["Ge", 0.8954, 0.2261, 0.9198], ["Hf", 0.9884, 0.7832, 0.9367], ["N", 0.3962, 0.3349, 0.9076], ["O", 0.4929, 0.143, 0.913], ["O", 0.2527, 0.4717, 0.8508], ["Ge", 0.1769, 0.0804, 0.67], ["Ge", 0.1655, 0.392, 0.7915], ["O", 0.6225, 0.5532, 0.7131], ["Ge", 0.6215, 0.9522, 0.6706], ["N", 0.5074, 0.9222, 0.761], ["Hf", 0.403, 0.7405, 0.7852], ["O", 0.3259, 0.174, 0.9605], ["O", 0.1228, 0.9705, 0.9134], ["Ge", 0.0476, 0.5899, 0.7836], ["Hf", 0.693, 0.6915, 0.7933], ["Ge", 0.03, 0.265, 0.6659], ["N", 0.4781, 0.9556, 0.6519], ["Hf", 0.2188, 0.8448, 0.7318], ["O", 0.5267, 0.9058, 0.8645], ["Ge", 0.7879, 0.2462, 0.703], ["O", 0.0243, 0.6933, 0.8091], ["O", 0.1699, 0.8624, 0.9624], ["O", 0.5531, 0.7114, 0.7568], ["O", 0.789, 0.9643, 0.7515], ["O", 0.4343, 0.3497, 0.8499], ["O", 0.1647, 0.674, 0.8677], ["Hf", 0.6787, 0.7071, 0.6807], ["O", 0.393, 0.2119, 0.8], ["N", 0.8019, 0.1429, 0.9572], ["N", 0.8698, 0.8115, 0.703], ["N", 0.88, 0.0568, 0.9104], ["Ge", 0.0008, 0.7928, 0.6802], ["O", 0.2113, 0.7067, 0.765], ["O", 0.3348, 0.5302, 0.7791], ["O", 0.692, 0.8626, 0.6489], ["N", 0.0301, 0.6924, 0.7092], ["O", 0.0993, 0.8965, 0.7582], ["Ge", 0.8188, 0.4773, 0.6609], ["Ge", 0.1903, 0.5815, 0.8406], ["O", 0.6345, 0.2828, 0.8436], ["Ge", 0.3335, 0.3274, 0.9438], ["O", 0.1645, 0.8039, 0.6505], ["O", 0.4912, 0.0301, 0.9596], ["Ge", 0.009, 0.8385, 0.8173], ["Hf", 0.9733, 0.9726, 0.8849], ["O", 0.8852, 0.8636, 0.7987], ["O", 0.1675, 0.9935, 0.8112], ["O", 0.9238, 0.1424, 0.6413], ["Hf", 0.9239, 0.9002, 0.7441], ["Hf", 0.1444, 0.2899, 0.7272], ["O", 0.3109, 0.8603, 0.9085], ["Ge", 0.6203, 0.8856, 0.7384], ["O", 0.6439, 0.8242, 0.9572], ["Hf", 0.8407, 0.586, 0.7277], ["N", 0.8456, 0.656, 0.6554], ["Ge", 0.5377, 0.1009, 0.756], ["Ge", 0.3171, 0.8117, 0.6654], ["O", 0.3283, 0.7497, 0.8244], ["Ge", 0.8067, 0.9788, 0.9456], ["Hf", 0.3089, 0.0067, 0.933], ["O", 0.6595, 0.3535, 0.6475], ["O", 0.0244, 0.6504, 0.9187], ["Hf", 0.5256, 0.2707, 0.8784], ["O", 0.3469, 0.6788, 0.9605], ["O", 0.9563, 0.4533, 0.6489], ["O", 0.7325, 0.1373, 0.6729], ["O", 0.6312, 0.2425, 0.7794], ["N", 0.5095, 0.5536, 0.6536], ["O", 0.5898, 0.7948, 0.8106], ["N", 0.6579, 0.3405, 0.9568], ["Hf", 0.6538, 0.504, 0.9343], ["O", 0.0419, 0.3785, 0.9097], ["O", 0.1669, 0.9579, 0.6955], ["Hf", 0.3338, 0.8759, 0.8671], ["O", 0.8584, 0.7716, 0.9048], ["O", 0.3219, 0.6607, 0.6513], ["O", 0.6813, 0.1433, 0.7303], ["O", 0.7179, 0.5825, 0.8254], ["O", 0.5715, 0.488, 0.777], ["O", 0.3464, 0.0671, 0.8607], ["Hf", 0.5895, 0.3494, 0.8082], ["Hf", 0.4707, 0.5059, 0.7426], ["N", 0.084, 0.4835, 0.8092], ["O", 0.0326, 0.9566, 0.6494], ["O", 0.9626, 0.8093, 0.8544], ["O", 0.592, 0.6315, 0.9109], ["O", 0.9339, 0.944, 0.9618], ["N", 0.3665, 0.0605, 0.7447], ["O", 0.1064, 0.1763, 0.6877], ["O", 0.8114, 0.6466, 0.9602], ["O", 0.3269, 0.1793, 0.6509], ["O", 0.7889, 0.4075, 0.6991], ["Ge", 0.6347, 0.1817, 0.9403], ["O", 0.6861, 0.4752, 0.8905], ["Hf", 0.7457, 0.6625, 0.8691], ["Hf", 0.394, 0.4918, 0.8817], ["Hf", 0.2423, 0.1077, 0.7689], ["O", 0.9088, 0.514, 0.7597], ["O", 0.3203, 0.3053, 0.7452], ["O", 0.0529, 0.5044, 0.9638], ["Hf", 0.1478, 0.571, 0.9273], ["Ge", 0.6046, 0.8215, 0.8491], ["N", 0.3385, 0.5929, 0.9097], ["Ge", 0.3415, 0.5111, 0.6671], ["N", 0.1863, 0.3842, 0.6483], ["O", 0.1769, 0.2493, 0.8032], ["O", 0.0762, 0.1062, 0.7459], ["O", 0.1007, 0.1303, 0.8617]]}, "structure_after_r2scan": {"lattice_angstrom": [[9.567, 5.524, 0.0], [-9.567, 5.524, 0.0], [0.0, 0.0, 45.988]], "sites_fractional": [["Ga", 0.9994, 0.4946, 0.6095], ["Ga", 0.164, 0.8307, 0.6102], ["Ga", 0.0014, 0.0005, 0.6107], ["Ga", 0.173, 0.3391, 0.6082], ["Ga", 0.3346, 0.6636, 0.6087], ["Ga", 0.3353, 0.1694, 0.6105], ["Ga", 0.506, 0.5046, 0.6131], ["Ga", 0.6681, 0.8329, 0.608], ["Ga", 0.4984, 0.9954, 0.6118], ["Ga", 0.6645, 0.3301, 0.6088], ["Ga", 0.8377, 0.6657, 0.6113], ["Ga", 0.844, 0.1641, 0.6082], ["N", 0.1668, 0.6641, 0.5966], ["N", 0.3335, 0.9993, 0.5974], ["N", 0.1676, 0.1671, 0.5964], ["N", 0.3413, 0.5031, 0.5952], ["N", 0.4997, 0.8311, 0.5956], ["N", 0.4997, 0.3352, 0.5964], ["N", 0.6725, 0.6667, 0.5968], ["N", 0.8353, 0.9945, 0.5942], ["N", 0.6697, 0.1616, 0.5979], ["N", 0.8343, 0.4991, 0.5957], ["N", 0.0001, 0.8307, 0.5961], ["N", 0.0038, 0.3344, 0.5945], ["Ga", 0.1665, 0.6662, 0.5538], ["Ga", 0.3334, 0.0001, 0.5543], ["Ga", 0.1665, 0.1663, 0.5539], ["Ga", 0.3352, 0.5007, 0.5534], ["Ga", 0.4999, 0.8332, 0.5534], ["Ga", 0.4994, 0.3343, 0.5541], ["Ga", 0.6674, 0.6659, 0.5542], ["Ga", 0.8341, 0.9991, 0.5528], ["Ga", 0.6668, 0.1655, 0.5542], ["Ga", 0.8337, 0.5007, 0.5536], ["Ga", 0.9993, 0.8325, 0.5538], ["Ga", 0.0007, 0.334, 0.5528], ["N", 0.0, 0.5, 0.5397], ["N", 0.1667, 0.8333, 0.5397], ["N", 0.0, 0.0, 0.5397], ["N", 0.1667, 0.3333, 0.5397], ["N", 0.3333, 0.6667, 0.5397], ["N", 0.3333, 0.1667, 0.5397], ["N", 0.5, 0.5, 0.5397], ["N", 0.6667, 0.8333, 0.5397], ["N", 0.5, 0.0, 0.5397], ["N", 0.6667, 0.3333, 0.5397], ["N", 0.8333, 0.6667, 0.5397], ["N", 0.8333, 0.1667, 0.5397], ["Ga", 0.0, 0.5, 0.4972], ["Ga", 0.1667, 0.8333, 0.4972], ["Ga", 0.0, 0.0, 0.4972], ["Ga", 0.1667, 0.3333, 0.4972], ["Ga", 0.3333, 0.6667, 0.4972], ["Ga", 0.3333, 0.1667, 0.4972], ["Ga", 0.5, 0.5, 0.4972], ["Ga", 0.6667, 0.8333, 0.4972], ["Ga", 0.5, 0.0, 0.4972], ["Ga", 0.6667, 0.3333, 0.4972], ["Ga", 0.8333, 0.6667, 0.4972], ["Ga", 0.8333, 0.1667, 0.4972], ["N", 0.1667, 0.6667, 0.4832], ["N", 0.3333, 1.0, 0.4832], ["N", 0.1667, 0.1667, 0.4832], ["N", 0.3333, 0.5, 0.4832], ["N", 0.5, 0.8333, 0.4832], ["N", 0.5, 0.3333, 0.4832], ["N", 0.6667, 0.6667, 0.4832], ["N", 0.8333, 1.0, 0.4832], ["N", 0.6667, 0.1667, 0.4832], ["N", 0.8333, 0.5, 0.4832], ["N", 0.0, 0.8333, 0.4832], ["N", 1.0, 0.3333, 0.4832], ["Ga", 0.1667, 0.6667, 0.4407], ["Ga", 0.3333, 1.0, 0.4407], ["Ga", 0.1667, 0.1667, 0.4407], ["Ga", 0.3333, 0.5, 0.4407], ["Ga", 0.5, 0.8333, 0.4407], ["Ga", 0.5, 0.3333, 0.4407], ["Ga", 0.6667, 0.6667, 0.4407], ["Ga", 0.8333, 1.0, 0.4407], ["Ga", 0.6667, 0.1667, 0.4407], ["Ga", 0.8333, 0.5, 0.4407], ["Ga", 0.0, 0.8333, 0.4407], ["Ga", 1.0, 0.3333, 0.4407], ["N", 0.0, 0.5, 0.4268], ["N", 0.1667, 0.8333, 0.4268], ["N", 0.0, 0.0, 0.4268], ["N", 0.1667, 0.3333, 0.4268], ["N", 0.3333, 0.6667, 0.4268], ["N", 0.3333, 0.1667, 0.4268], ["N", 0.5, 0.5, 0.4268], ["N", 0.6667, 0.8333, 0.4268], ["N", 0.5, 0.0, 0.4268], ["N", 0.6667, 0.3333, 0.4268], ["N", 0.8333, 0.6667, 0.4268], ["N", 0.8333, 0.1667, 0.4268], ["Ga", 0.0, 0.5, 0.3842], ["Ga", 0.1667, 0.8333, 0.3842], ["Ga", 0.0, 0.0, 0.3842], ["Ga", 0.1667, 0.3333, 0.3842], ["Ga", 0.3333, 0.6667, 0.3842], ["Ga", 0.3333, 0.1667, 0.3842], ["Ga", 0.5, 0.5, 0.3842], ["Ga", 0.6667, 0.8333, 0.3842], ["Ga", 0.5, 0.0, 0.3842], ["Ga", 0.6667, 0.3333, 0.3842], ["Ga", 0.8333, 0.6667, 0.3842], ["Ga", 0.8333, 0.1667, 0.3842], ["N", 0.1667, 0.6667, 0.3703], ["N", 0.3333, 1.0, 0.3703], ["N", 0.1667, 0.1667, 0.3703], ["N", 0.3333, 0.5, 0.3703], ["N", 0.5, 0.8333, 0.3703], ["N", 0.5, 0.3333, 0.3703], ["N", 0.6667, 0.6667, 0.3703], ["N", 0.8333, 1.0, 0.3703], ["N", 0.6667, 0.1667, 0.3703], ["N", 0.8333, 0.5, 0.3703], ["N", 0.0, 0.8333, 0.3703], ["N", 1.0, 0.3333, 0.3703], ["H", 0.3333, 1.0, 0.3481], ["H", 0.1667, 0.1667, 0.3481], ["H", 0.3333, 0.5, 0.3481], ["H", 0.5, 0.8333, 0.3481], ["H", 0.6667, 0.6667, 0.3481], ["H", 0.6667, 0.1667, 0.3481], ["H", 0.8333, 0.5, 0.3481], ["H", 0.0, 0.8333, 0.3481], ["H", 1.0, 0.3333, 0.3481], ["Ga", 0.0046, 0.5025, 0.9996], ["Ga", 0.1675, 0.8365, 0.0023], ["Ga", 0.9937, 0.9976, 0.0007], ["Ga", 0.1658, 0.3336, 0.998], ["Ga", 0.3309, 0.6687, 0.0003], ["Ga", 0.3321, 0.1681, 0.0017], ["Ga", 0.495, 0.5013, 0.0017], ["Ga", 0.6622, 0.8342, 0.0003], ["Ga", 0.5004, 0.0043, 0.0003], ["Ga", 0.6656, 0.3375, 0.9982], ["Ga", 0.8285, 0.6642, 0.0011], ["Ga", 0.8318, 0.1725, 0.9989], ["N", 0.1679, 0.6712, 0.0148], ["N", 0.3343, 0.0032, 0.0148], ["N", 0.1619, 0.1644, 0.0136], ["N", 0.3276, 0.5004, 0.0144], ["N", 0.4987, 0.8369, 0.014], ["N", 0.4992, 0.3357, 0.0145], ["N", 0.6645, 0.6691, 0.0142], ["N", 0.8287, 0.0026, 0.0137], ["N", 0.6665, 0.1714, 0.0137], ["N", 0.8351, 0.5007, 0.0135], ["N", 0.9963, 0.832, 0.0141], ["N", 0.0004, 0.3324, 0.0133], ["Ga", 0.1669, 0.6668, 0.0567], ["Ga", 0.3341, 0.0007, 0.0569], ["Ga", 0.1659, 0.1669, 0.0562], ["Ga", 0.3318, 0.4996, 0.0564], ["Ga", 0.4998, 0.8339, 0.0564], ["Ga", 0.5007, 0.3337, 0.0565], ["Ga", 0.6664, 0.6672, 0.0567], ["Ga", 0.8324, 0.0008, 0.0562], ["Ga", 0.667, 0.1677, 0.056], ["Ga", 0.8336, 0.4994, 0.056], ["Ga", 0.9993, 0.8331, 0.0566], ["Ga", 0.0003, 0.3328, 0.0558], ["N", 0.0, 0.5, 0.0704], ["N", 0.1667, 0.8333, 0.0704], ["N", 0.0, 0.0, 0.0704], ["N", 0.1667, 0.3333, 0.0704], ["N", 0.3333, 0.6667, 0.0704], ["N", 0.3333, 0.1667, 0.0704], ["N", 0.5, 0.5, 0.0704], ["N", 0.6667, 0.8333, 0.0704], ["N", 0.5, 0.0, 0.0704], ["N", 0.6667, 0.3333, 0.0704], ["N", 0.8333, 0.6667, 0.0704], ["N", 0.8333, 0.1667, 0.0704], ["Ga", 0.0, 0.5, 0.1129], ["Ga", 0.1667, 0.8333, 0.1129], ["Ga", 0.0, 0.0, 0.1129], ["Ga", 0.1667, 0.3333, 0.1129], ["Ga", 0.3333, 0.6667, 0.1129], ["Ga", 0.3333, 0.1667, 0.1129], ["Ga", 0.5, 0.5, 0.1129], ["Ga", 0.6667, 0.8333, 0.1129], ["Ga", 0.5, 0.0, 0.1129], ["Ga", 0.6667, 0.3333, 0.1129], ["Ga", 0.8333, 0.6667, 0.1129], ["Ga", 0.8333, 0.1667, 0.1129], ["N", 0.1667, 0.6667, 0.1269], ["N", 0.3333, 1.0, 0.1269], ["N", 0.1667, 0.1667, 0.1269], ["N", 0.3333, 0.5, 0.1269], ["N", 0.5, 0.8333, 0.1269], ["N", 0.5, 0.3333, 0.1269], ["N", 0.6667, 0.6667, 0.1269], ["N", 0.8333, 1.0, 0.1269], ["N", 0.6667, 0.1667, 0.1269], ["N", 0.8333, 0.5, 0.1269], ["N", 0.0, 0.8333, 0.1269], ["N", 1.0, 0.3333, 0.1269], ["Ga", 0.1667, 0.6667, 0.1694], ["Ga", 0.3333, 1.0, 0.1694], ["Ga", 0.1667, 0.1667, 0.1694], ["Ga", 0.3333, 0.5, 0.1694], ["Ga", 0.5, 0.8333, 0.1694], ["Ga", 0.5, 0.3333, 0.1694], ["Ga", 0.6667, 0.6667, 0.1694], ["Ga", 0.8333, 1.0, 0.1694], ["Ga", 0.6667, 0.1667, 0.1694], ["Ga", 0.8333, 0.5, 0.1694], ["Ga", 0.0, 0.8333, 0.1694], ["Ga", 1.0, 0.3333, 0.1694], ["N", 0.0, 0.5, 0.1833], ["N", 0.1667, 0.8333, 0.1833], ["N", 0.0, 0.0, 0.1833], ["N", 0.1667, 0.3333, 0.1833], ["N", 0.3333, 0.6667, 0.1833], ["N", 0.3333, 0.1667, 0.1833], ["N", 0.5, 0.5, 0.1833], ["N", 0.6667, 0.8333, 0.1833], ["N", 0.5, 0.0, 0.1833], ["N", 0.6667, 0.3333, 0.1833], ["N", 0.8333, 0.6667, 0.1833], ["N", 0.8333, 0.1667, 0.1833], ["Ga", 0.0, 0.5, 0.2259], ["Ga", 0.1667, 0.8333, 0.2259], ["Ga", 0.0, 0.0, 0.2259], ["Ga", 0.1667, 0.3333, 0.2259], ["Ga", 0.3333, 0.6667, 0.2259], ["Ga", 0.3333, 0.1667, 0.2259], ["Ga", 0.5, 0.5, 0.2259], ["Ga", 0.6667, 0.8333, 0.2259], ["Ga", 0.5, 0.0, 0.2259], ["Ga", 0.6667, 0.3333, 0.2259], ["Ga", 0.8333, 0.6667, 0.2259], ["Ga", 0.8333, 0.1667, 0.2259], ["N", 0.1667, 0.6667, 0.2398], ["N", 0.3333, 1.0, 0.2398], ["N", 0.1667, 0.1667, 0.2398], ["N", 0.3333, 0.5, 0.2398], ["N", 0.5, 0.8333, 0.2398], ["N", 0.5, 0.3333, 0.2398], ["N", 0.6667, 0.6667, 0.2398], ["N", 0.8333, 1.0, 0.2398], ["N", 0.6667, 0.1667, 0.2398], ["N", 0.8333, 0.5, 0.2398], ["N", 0.0, 0.8333, 0.2398], ["N", 1.0, 0.3333, 0.2398], ["H", 0.3333, 1.0, 0.262], ["H", 0.1667, 0.1667, 0.262], ["H", 0.3333, 0.5, 0.262], ["H", 0.5, 0.8333, 0.262], ["H", 0.6667, 0.6667, 0.262], ["H", 0.6667, 0.1667, 0.262], ["H", 0.8333, 0.5, 0.262], ["H", 0.0, 0.8333, 0.262], ["H", 1.0, 0.3333, 0.262], ["O", 0.1848, 0.3174, 0.958], ["Ge", 0.464, 0.6424, 0.9393], ["O", 0.9765, 0.2919, 0.7007], ["O", 0.318, 0.7977, 0.703], ["N", 0.6055, 0.8381, 0.7008], ["O", 0.8249, 0.7173, 0.7552], ["O", 0.5814, 0.6566, 0.859], ["O", 0.8011, 0.8873, 0.8582], ["O", 0.7455, 0.2367, 0.9079], ["O", 0.0954, 0.3722, 0.7584], ["O", 0.327, 0.484, 0.7057], ["N", 0.484, 0.5, 0.9606], ["Hf", 0.2792, 0.1838, 0.8373], ["Ge", 0.898, 0.2331, 0.9189], ["Hf", 0.9907, 0.7896, 0.9367], ["N", 0.4223, 0.3461, 0.9096], ["O", 0.4974, 0.1406, 0.913], ["O", 0.2858, 0.4851, 0.8501], ["Ge", 0.1905, 0.084, 0.6703], ["Ge", 0.184, 0.4, 0.7919], ["O", 0.6397, 0.5645, 0.7131], ["Ge", 0.6203, 0.9507, 0.6707], ["N", 0.5241, 0.9296, 0.762], ["Hf", 0.4192, 0.7488, 0.7863], ["O", 0.3304, 0.1737, 0.9608], ["O", 0.1323, 0.9774, 0.9137], ["Ge", 0.0661, 0.5976, 0.7856], ["Hf", 0.7139, 0.7058, 0.7916], ["Ge", 0.0369, 0.2589, 0.6662], ["N", 0.475, 0.9532, 0.6525], ["Hf", 0.2289, 0.8553, 0.7333], ["O", 0.5433, 0.9088, 0.8657], ["Ge", 0.7935, 0.2448, 0.7019], ["O", 0.044, 0.7024, 0.8107], ["O", 0.172, 0.8633, 0.9623], ["O", 0.5686, 0.7199, 0.7573], ["O", 0.8066, 0.966, 0.7492], ["O", 0.454, 0.3556, 0.8513], ["O", 0.1827, 0.6735, 0.8697], ["Hf", 0.6843, 0.7126, 0.6801], ["O", 0.4108, 0.2247, 0.8001], ["N", 0.8058, 0.1514, 0.9567], ["N", 0.8812, 0.8481, 0.6959], ["N", 0.8876, 0.0651, 0.9104], ["Ge", 0.001, 0.7959, 0.6792], ["O", 0.2252, 0.7155, 0.7659], ["O", 0.3541, 0.5392, 0.7797], ["O", 0.6874, 0.8622, 0.6481], ["N", 0.0192, 0.7042, 0.712], ["O", 0.1104, 0.9082, 0.7585], ["Ge", 0.8207, 0.4762, 0.6612], ["Ge", 0.2119, 0.5865, 0.8418], ["O", 0.6547, 0.2925, 0.8433], ["Ge", 0.3391, 0.3284, 0.9444], ["O", 0.161, 0.7967, 0.6512], ["O", 0.4951, 0.0324, 0.9602], ["Ge", 0.029, 0.8489, 0.8175], ["Hf", 0.9883, 0.9868, 0.8852], ["O", 0.8985, 0.8672, 0.801], ["O", 0.186, 0.0041, 0.8114], ["O", 0.9306, 0.1385, 0.6412], ["Hf", 0.9449, 0.9118, 0.7375], ["Hf", 0.1578, 0.2991, 0.7272], ["O", 0.3184, 0.8597, 0.9091], ["Ge", 0.6343, 0.893, 0.7384], ["O", 0.6527, 0.837, 0.9585], ["Hf", 0.8419, 0.5754, 0.7313], ["N", 0.8482, 0.654, 0.6552], ["Ge", 0.5501, 0.1066, 0.7565], ["Ge", 0.3151, 0.8071, 0.666], ["O", 0.3431, 0.7582, 0.8253], ["Ge", 0.8118, 0.9859, 0.9456], ["Hf", 0.3142, 0.0075, 0.9335], ["O", 0.6618, 0.3496, 0.6481], ["O", 0.0246, 0.6576, 0.9177], ["Hf", 0.548, 0.2755, 0.8787], ["O", 0.3518, 0.6851, 0.9606], ["O", 0.9586, 0.4531, 0.6491], ["O", 0.7356, 0.1361, 0.6718], ["O", 0.6474, 0.2517, 0.7789], ["N", 0.515, 0.5551, 0.6531], ["O", 0.6038, 0.7986, 0.8113], ["N", 0.6617, 0.3444, 0.957], ["Hf", 0.6538, 0.5064, 0.9343], ["O", 0.04, 0.3865, 0.908], ["O", 0.176, 0.9626, 0.6965], ["Hf", 0.3503, 0.88, 0.8679], ["O", 0.8658, 0.7837, 0.9042], ["O", 0.3231, 0.6588, 0.6513], ["O", 0.6887, 0.1432, 0.7296], ["O", 0.7348, 0.5905, 0.8238], ["O", 0.5975, 0.4978, 0.7746], ["O", 0.3656, 0.0731, 0.8606], ["Hf", 0.6077, 0.3601, 0.8082], ["Hf", 0.4853, 0.5147, 0.7427], ["N", 0.1045, 0.491, 0.8104], ["O", 0.0533, 0.9628, 0.6479], ["O", 0.9885, 0.8218, 0.855], ["O", 0.5951, 0.6431, 0.9143], ["O", 0.9417, 0.9529, 0.9615], ["N", 0.3774, 0.0653, 0.7461], ["O", 0.1185, 0.1785, 0.6881], ["O", 0.8139, 0.6511, 0.9601], ["O", 0.339, 0.1845, 0.6508], ["O", 0.7978, 0.4085, 0.6994], ["Ge", 0.6386, 0.1844, 0.9409], ["O", 0.6946, 0.4892, 0.8901], ["Hf", 0.7763, 0.6743, 0.867], ["Hf", 0.4206, 0.5026, 0.8829], ["Hf", 0.2527, 0.1188, 0.7698], ["O", 0.9202, 0.5182, 0.7633], ["O", 0.3331, 0.3155, 0.7457], ["O", 0.0584, 0.5107, 0.9626], ["Hf", 0.1501, 0.5779, 0.9255], ["Ge", 0.6281, 0.8319, 0.8497], ["N", 0.3353, 0.5804, 0.9101], ["Ge", 0.3473, 0.5113, 0.6667], ["N", 0.1906, 0.3826, 0.6485], ["O", 0.1937, 0.2556, 0.8031], ["O", 0.0891, 0.1168, 0.7458], ["O", 0.123, 0.1438, 0.8627]]}, "definitions": "The barrier for holes is the channel's valence edge less the insulator's, and that for electrons is the insulator's conduction edge less the channel's. By our own rule, the glass's valence edge passes over one filled level for every 20 anions, which in oxides usually puts it 0.2 to 0.7 eV under the highest, and with nitrogen can put it further. Its conduction edge passes over up to as many empty levels that are spread over fewer than ten atoms.", "run_times": ["r²SCAN and HSE06 on the channel's crystal (4 atoms): 11 s on 16 vCPUs (Intel Xeon).", "melt, quench and vibrations of the glass with PET-MAD, 6 runs (107 atoms): 1,203 to 3,453 s each on 4 vCPUs (AMD EPYC, Intel Xeon).", "r²SCAN relaxation of the glass in the DFT code, 6 runs (107 atoms): 319 to 1,498 s each on 16 vCPUs (Intel Xeon).", "levels of the glass in the DFT code, once with HSE06 and twice with dielectric-dependent PBE0, 6 runs (107 atoms): 570 to 1,308 s each on 16 vCPUs (Intel Xeon).", "melt and quench of the insulator on the channel with PET-MAD, 10 runs (289 atoms): 1,263 to 2,540 s each on 16 vCPUs (AMD EPYC).", "r²SCAN relaxation of the stack in the DFT code, 10 runs (379 atoms): 479 to 1,422 s each on 16 vCPUs (Intel Xeon)."]}